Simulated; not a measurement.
{"formula": "BaSn(PO4)2", "space_group": "P-3", "property": "Bader charges", "method": {"name": "r²SCAN, with Bader's analysis of the density", "program": "our DFT code", "known_error": "In our tests on over 100 crystals, our DFT code's and VASP's mean charges of an element differed by 0.01 e in the median, and by about 0.3 e at most, in perchlorates, where our DFT code's match a calculation with all the electrons."}, "notes": ["Sites are numbered by element in the order of the structure's list, and are given only where an element's atoms differ by 0.05 e or more.", "A Bader charge is not an oxidation state: in a salt it's usually smaller, and in an alloy it also counts how the atoms share the space.", "Our own script averages the atoms' charges, and gives any maximum of the density on a bond between two like atoms of a non-metal or metalloid to those atoms.", "The values leave out spin–orbit coupling.", "The remaining notes are on the crystal's structure and ground state.", "The gap in r²SCAN is typically 20 to 30% too narrow, by our tests."], "values": {"mean_charges_e": {"Ba": 1.71, "Sn": 2.75, "P": 3.89, "O": -1.53}, "charges_of_unlike_sites_e": {"O1": -1.57, "O2": -1.52}, "mean_basin_volumes_Å3": {"Ba": 24.6, "Sn": 9.4, "P": 2.8, "O": 15.6}}, "structure": {"cell": {"a": 4.916, "c": 7.842}, "sites": [["Ba", "1a", 0, 0, 0], ["Sn", "1b", 0, 0, 0.5], ["P", "2d", "1/3", "2/3", 0.2745], ["O", "2d", "1/3", "2/3", 0.0816], ["O", "6g", 0.0606, 0.3497, 0.3386]], "relaxed_in": "r²SCAN", "starting_structure": "a calculated one from the Alexandria database"}, "ground_state": {"method": "r²SCAN", "program": "our DFT code", "energy_above_hull_meV_per_atom": 0, "magnetic_order": "none"}, "run_times": {"this_property": ["Our DFT code, r²SCAN single point with Bader charges (12 atoms, 288 k-points): 14 s on 4 vCPUs (AMD EPYC)."]}}